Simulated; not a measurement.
{"formula": "Ho2ZrS5", "space_group": "Pnma", "property": "orbital make-up of the electronic states", "method": {"name": "r²SCAN, with Löwdin's projections of the states", "program": "our DFT code", "known_error": "In our tests on 61 crystals, our DFT code and VASP agreed within 0.05 eV on a centre and 1 point on a share nine times in ten, but another choice of orbitals often changes a share by 10 to 60% of itself, and typically moves a centre by 0.1 eV, or by 0.3 for an early metal's d and 0.7 for a metal's p."}, "notes": ["Our DFT code projects the states on free atoms' orbitals, made orthogonal by Löwdin's method, and our own script averages over energy, so counts and shares are approximate.", "A shell's centre is the mean energy of the middle 80% of its filled states, over all its element's atoms, and its marks are the means around their 10% and 90% points. Its count includes its share of the bonds, so a formally empty shell has one too.", "Energies are from the valence-band top, and states are counted down to −17 eV. A shell may have gaps between its marks, so its centre is a mean and needn't be a level. Weight in a distant band can pull a mark far out, and the centre too.", "The shares of the highest filled and the lowest empty state are means over any states that are degenerate with them. Those within 0.3 eV can differ, since a flatter band nearby can outweigh that state.", "The rest of the states lies in shells that aren't named, such as most elements' outer s, or in no orbital, as between the atoms. Most metals' empty p shells aren't projected on, so their neighbours' counts and shares take in part of that weight.", "The d shell of Ho is wide enough to take in part of the neighbours' states, so its weight in the filled states can be too high.", "The remaining notes are on the crystal's structure and ground state.", "Ho is calculated as trivalent, with its 4f electrons held in the core, so their moment and levels are left out. Its PAW file is pslibrary's, regenerated with an added f projector that was set by agreement with VASP.", "The gap in r²SCAN is typically 20 to 30% too narrow, by our tests."], "values": {"filled_shells": {"Ho 5d": {"electrons_per_atom": 1.8, "centre_eV": null, "lower_mark_eV": null, "upper_mark_eV": -1.2}, "Zr 4d": {"electrons_per_atom": 2.6, "centre_eV": null, "lower_mark_eV": null, "upper_mark_eV": -1.1}, "S 3p": {"electrons_per_atom": 4.7, "centre_eV": -2.57, "lower_mark_eV": -4.5, "upper_mark_eV": -0.8}}, "shares_within_0.3_eV_of_the_valence_band_top_percent": {"S 3p": 90, "Zr 4d": 4, "Ho 5d": 3, "the rest": 3}, "shares_within_0.3_eV_of_the_conduction_band_bottom_percent": {"Ho 5d": 51, "Zr 4d": 27, "S 3p": 11, "the rest": 11}, "shares_of_the_highest_filled_state_percent": {"S 3p": 95, "Ho 5d": 2, "Zr 4d": 1, "the rest": 2}, "shares_of_the_lowest_empty_state_percent": {"Ho 5d": 66, "Zr 4d": 13, "S 3p": 11, "the rest": 10}}, "structure": {"cell": {"a": 11.565, "b": 7.702, "c": 7.233}, "sites": [["Ho", "8d", 0.1794, 0.0028, 0.0189], ["Zr", "4c", 0.4943, 0.25, 0.078], ["S", "4c", 0.2086, 0.25, 0.3068], ["S", "4c", 0.3184, 0.25, 0.8291], ["S", "4c", 0.4974, 0.25, 0.4502], ["S", "8d", 0.0962, 0.0369, 0.6596]], "relaxed_in": "r²SCAN", "starting_structure": "a calculated one from the Materials Project"}, "ground_state": {"method": "r²SCAN", "program": "our DFT code", "energy_above_hull_meV_per_atom": 0, "magnetic_order_without_4f_moments": "none"}, "notes_on_the_results": {"notes": ["Part of Ho 5d lies far down, among the s bands, which pull its lower mark down to −12.2 eV, and can pull its centre too, which comes out at −4.04 eV, so neither is given as a value.", "Part of Zr 4d lies far down, among the s bands, which pull its lower mark down to −10.1 eV, and can pull its centre too, which comes out at −3.40 eV, so neither is given as a value."]}, "run_times": {"this_property": ["Our DFT code, r²SCAN single point with density of states (32 atoms, 48 k-points, 320-point k-mesh for the density of states): 1.7 min on 16 vCPUs (AMD EPYC)."]}}